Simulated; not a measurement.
{"subject": "Diffusion of O along the coincidence interface of Ru(0001) with two sheets of graphene", "series": ["Solutes and the host's own atoms diffusing along the coincidence interface of Ru(0001) with two sheets of graphene, in which the moving element changes", "Diffusion of O along interfaces of Ru (hcp), in which the liner or cap changes"], "method": "Plane-wave PAW r²SCAN+rVV10, at a cutoff of 540 eV, with no spin–orbit coupling, zero-point energy, tunnelling or entropy. The periodic cell has 155 sites and one defect, 9.7 Å from its images. Its size is fixed, as are the atoms at its second interface, 15.4 Å away through the Ru and 6.3 Å on the other side. The sheets were kept from sliding as a whole. The perfect crystal's cell has 96 sites, and meshes that are about as dense. A learned potential proposed the defect's forms and the hops between them, some of several atoms at once, from 4.5 Å into the Ru, where heights are negative, to 1.0 Å beyond the interface. The guest wasn't tried on the sites of the C or inside that, where it may lie lower. An optimiser of ours then relaxed on r²SCAN+rVV10's forces the forms that might be lowest, and the forms and saddles of the lowest routes, aiming at 0.03 eV/Å, on 6 k-points and with a Gaussian smearing of 0.25 eV. Those runs had no spin. Hops in which atoms pass from site to site in a ring round the cell were left out. Each relaxed hop was traced from end to end, in steps that move no atom by more than about 1 Å, so a short one may have no points but its ends and its top. No frequencies were calculated. Each energy is a single point on 31 k-points, with a search for lower electronic states, extrapolated from a smearing of 0.15 eV. There the program solves a few k-points and interpolates to the rest, and the search's trials take a coarser mesh. The other methods are such single points on r²SCAN+rVV10's deciding structures, on 31 k-points, scaled to their own volume of Ru: rev-vdW-DF2 (510 eV, lengths × 1.0054) and RPBE+D4 (510 eV, lengths × 1.0022). Lengths, charges and moments are r²SCAN+rVV10's. A route is a chain of hops that carries O on without end, at least partly along the named direction, and its migration barrier is its highest point over that defect's lowest form. Each activation energy counts from the lowest state in its own cell, so where the interface binds the mover it can have a higher one than the crystal and still carry more. An activation energy adds the cost of forming that defect from the lowest state of O in the same cell, with the host's atoms taken from or given to the perfect crystal. O was made to travel only as an interstitial.", "known_errors": "In random cases without a gap, a second search, twice as hard and on another potential, changed the easiest direction's value by 0.03 eV on average (2% of the mean value), and by over 0.1 eV in 4 of 32, and the other direction's by 0.02 eV on average (1% of the mean value), and by over 0.1 eV in 3 of 32. In tests, mostly of metals' grain boundaries, a new search in a cell of about twice the area changed the easiest direction's value by 0.15 eV on average (8% of the mean value), and by over 0.1 eV in 7 of 12, and the other direction's by 0.13 eV on average (6% of the mean value), and by over 0.1 eV in 3 of 11. One ordered boundary or interface at 0 K isn't a real one, which is more disordered and has many routes.", "lab_check": "This sort missed its lab check, of activation energies along wires' interfaces. Differences between liners or caps were off by 0.39 eV, or 128% of their measured size. Real liners and caps are often amorphous, and ours are crystals.", "clean_interface": {"method": "r²SCAN+rVV10", "surface_cells_of_wire_and_partner": [13, 16], "angle_between_their_shortest_lattice_vectors_deg": 13.9, "wire_strain_percent": 0, "partner_principal_strains_percent": [-1.0, -1.0], "wire_thickness_A": 15.4, "partner_thickness_A": 6.3, "wire_atoms_in_a_full_layer": 13, "wire_atoms_added_at_the_interface": 0, "wires_outer_layers": [{"atoms": 13, "spacing_from_the_partners_first_layer_A": 2.46}], "pairs_across_the_interface": {"Ru-C": {"shortest_A": 2.22, "within_2.66_A": {"pairs_per_nm2": 19.5, "mean_A": 2.38}}}, "work_of_separation_J_m2": 0.72, "work_of_parting_one_layer_within_the_wire_J_m2": 6.76, "found_by": "learned potentials' searches over translations and the number of the wire's atoms, with the lowest forms relaxed in r²SCAN+rVV10. The orientation and termination were chosen, and the interface was kept sharp."}, "doubts": ["Some of these results are doubtful; see the notes after them."], "in_the_perfect_crystal": [{"defect": "O on a site", "searched": {"PET-MAD": {"starts": 5, "forms": 1}, "r²SCAN+rVV10": {"forms": 1}}, "forms": [{"form": "A", "O": {"neighbours_A": {"Ru": [1.97, 1.97, 1.97]}, "next_atom_beyond_those_A": 2.9, "Voronoi_volume_A3": 12.9, "from_the_nearest_Ru_site_A": 0.98, "Bader_charge_e": -0.89}, "over_the_lowest_form_eV": {"r²SCAN+rVV10": 0.0}}], "lowest_form_over_the_lowest_state_of_O_here_eV": {"r²SCAN+rVV10": 0.34, "rev-vdW-DF2": 0.3, "RPBE+D4": 0.35}}, {"defect": "O as an interstitial", "searched": {"PET-MAD": {"starts": 23, "forms": 2, "paths": 15}, "r²SCAN+rVV10": {"forms": 2, "paths": 2, "further_tops_looked_at": 1}}, "forms": [{"form": "A", "O": {"neighbours_A": {"Ru": [1.87, 1.9, 1.9, 1.9]}, "next_atom_beyond_those_A": 2.79, "Voronoi_volume_A3": 9.7, "Bader_charge_e": -0.98}, "over_the_lowest_form_eV": {"r²SCAN+rVV10": 0.0}}, {"form": "B", "O": {"neighbours_A": {"Ru": [1.97, 1.97, 1.97, 2.14, 2.14, 2.14]}, "next_atom_beyond_those_A": 3.26, "Voronoi_volume_A3": 8.7, "Bader_charge_e": -1.05}, "over_the_lowest_form_eV": {"r²SCAN+rVV10": 0.42}}], "lowest_form_over_the_lowest_state_of_O_here_eV": {"r²SCAN+rVV10": 0.0, "rev-vdW-DF2": 0.0, "RPBE+D4": 0.0}, "main_hops": [{"hop": 1, "between_forms": ["B", "B"], "atoms_that_move_A": [["O", 2.13]], "O_at_the_top": {"neighbours_A": {"Ru": [1.83, 1.83, 1.84]}, "next_atom_beyond_those_A": 2.67, "Voronoi_volume_A3": 9.5, "Bader_charge_e": -0.94}, "top_over_its_two_ends_eV": {"r²SCAN+rVV10": [0.7, 0.7]}, "top_over_the_lowest_form_eV": {"r²SCAN+rVV10": 1.13}}], "lowest_route_in_any_direction": {"hops_in_a_repeat": 2, "repeat_A": 4.25, "highest_hop": 1, "migration_barrier_eV": {"r²SCAN+rVV10": 1.13, "rev-vdW-DF2": 1.01, "RPBE+D4": 0.96}}}], "at_the_interface": [{"defect": "O on a site", "searched": {"PET-MAD": {"starts": 26, "forms": 10}, "r²SCAN+rVV10": {"forms": 3}}, "forms": [{"form": "A", "O": {"height_A": -1.12, "neighbours_A": {"Ru": [1.96, 1.97, 2.09]}, "next_atom_beyond_those_A": 2.75, "Voronoi_volume_A3": 13.4, "from_the_nearest_Ru_site_A": 1.08, "Bader_charge_e": -0.91}, "over_the_lowest_form_eV": {"r²SCAN+rVV10": 0.0}}, {"form": "B", "O": {"height_A": -1.13, "neighbours_A": {"Ru": [1.97, 2.0, 2.09]}, "next_atom_beyond_those_A": 2.86, "Voronoi_volume_A3": 13.7, "from_the_nearest_Ru_site_A": 1.01, "Bader_charge_e": -0.91}, "over_the_lowest_form_eV": {"r²SCAN+rVV10": 0.09}}], "lowest_form_over_the_lowest_state_of_O_here_eV": {"r²SCAN+rVV10": 1.05, "rev-vdW-DF2": 1.04, "RPBE+D4": 1.33}}, {"defect": "O as an interstitial", "searched": {"PET-MAD": {"starts": 98, "forms": 31, "paths": 448}, "r²SCAN+rVV10": {"forms": 11, "paths": 17, "further_tops_looked_at": 24}}, "forms": [{"form": "A", "O": {"height_A": -0.36, "neighbours_A": {"Ru": [1.91, 1.91, 1.93]}, "next_atom_beyond_those_A": 2.26, "Voronoi_volume_A3": 10.4, "Bader_charge_e": -0.93}, "over_the_lowest_form_eV": {"r²SCAN+rVV10": 0.0}}, {"form": "B", "O": {"height_A": -0.36, "neighbours_A": {"Ru": [1.9, 1.91, 1.94]}, "next_atom_beyond_those_A": 2.27, "Voronoi_volume_A3": 10.4, "Bader_charge_e": -0.93}, "over_the_lowest_form_eV": {"r²SCAN+rVV10": 0.08}}, {"form": "C", "O": {"height_A": -0.49, "neighbours_A": {"Ru": [1.89, 1.9, 1.93]}, "next_atom_beyond_those_A": 2.35, "Voronoi_volume_A3": 10.5, "Bader_charge_e": -0.94}, "over_the_lowest_form_eV": {"r²SCAN+rVV10": 0.91}}, {"form": "D", "O": {"height_A": -0.44, "neighbours_A": {"Ru": [1.9, 1.91, 1.93]}, "next_atom_beyond_those_A": 2.32, "Voronoi_volume_A3": 10.1, "Bader_charge_e": -0.94}, "atoms_between_sites": ["C", "O"], "over_the_lowest_form_eV": {"r²SCAN+rVV10": 0.94}}, {"form": "E", "O": {"height_A": -0.42, "neighbours_A": {"Ru": [1.9, 1.9, 1.93]}, "next_atom_beyond_those_A": 2.28, "Voronoi_volume_A3": 10.4, "Bader_charge_e": -0.94}, "atoms_between_sites": ["C", "O"], "over_the_lowest_form_eV": {"r²SCAN+rVV10": 1.07}}, {"form": "F", "O": {"height_A": -0.55, "neighbours_A": {"Ru": [1.9, 1.9, 1.91]}, "next_atom_beyond_those_A": 2.45, "Voronoi_volume_A3": 10.3, "Bader_charge_e": -0.95}, "over_the_lowest_form_eV": {"r²SCAN+rVV10": 1.44}}], "lowest_form_over_the_lowest_state_of_O_here_eV": {"r²SCAN+rVV10": 0.0, "rev-vdW-DF2": 0.0, "RPBE+D4": 0.0}, "main_hops": [{"hop": 1, "between_forms": ["D", "C"], "atoms_that_move_A": [["O", 1.58]], "O_at_the_top": {"height_A": -0.33, "neighbours_A": {"Ru": [1.85, 1.86]}, "next_atom_beyond_those_A": 2.37, "Voronoi_volume_A3": 10.4, "Bader_charge_e": -0.92}, "top_over_its_two_ends_eV": {"r²SCAN+rVV10": [1.02, 1.05]}, "top_over_the_lowest_form_eV": {"r²SCAN+rVV10": 1.96}}, {"hop": 2, "between_forms": ["F", "D"], "atoms_that_move_A": [["O", 1.44]], "O_at_the_top": {"height_A": -0.4, "neighbours_A": {"Ru": [1.85, 1.85]}, "next_atom_beyond_those_A": 2.29, "Voronoi_volume_A3": 10.3, "Bader_charge_e": -0.93}, "top_over_its_two_ends_eV": {"r²SCAN+rVV10": [0.78, 1.28]}, "top_over_the_lowest_form_eV": {"r²SCAN+rVV10": 2.22}}, {"hop": 3, "between_forms": ["F", "E"], "atoms_that_move_A": [["O", 1.68]], "O_at_the_top": {"height_A": -0.34, "neighbours_A": {"Ru": [1.85, 1.87]}, "next_atom_beyond_those_A": 2.21, "Voronoi_volume_A3": 10.5, "Bader_charge_e": -0.93}, "top_over_its_two_ends_eV": {"r²SCAN+rVV10": [0.89, 1.25]}, "top_over_the_lowest_form_eV": {"r²SCAN+rVV10": 2.32}}, {"hop": 4, "between_forms": ["F", "E"], "atoms_that_move_A": [["O", 1.65]], "O_at_the_top": {"height_A": -0.32, "neighbours_A": {"Ru": [1.86, 1.86]}, "next_atom_beyond_those_A": 2.38, "Voronoi_volume_A3": 10.3, "Bader_charge_e": -0.93}, "top_over_its_two_ends_eV": {"r²SCAN+rVV10": [0.95, 1.31]}, "top_over_the_lowest_form_eV": {"r²SCAN+rVV10": 2.38}}], "lowest_route_along_[2-1-10]": {"hops_in_a_repeat": 8, "repeat_A": {"[2-1-10]": 9.44, "[01-10]": 2.34}, "highest_hop": 4, "migration_barrier_eV": {"r²SCAN+rVV10": 2.38, "rev-vdW-DF2": 2.29, "RPBE+D4": 1.74}}, "lowest_route_along_[01-10]": {"hops_in_a_repeat": 8, "repeat_A": {"[2-1-10]": 9.44, "[01-10]": 2.34}, "highest_hop": 4, "migration_barrier_eV": {"r²SCAN+rVV10": 2.38, "rev-vdW-DF2": 2.29, "RPBE+D4": 1.74}}}], "result": {"in the perfect crystal": {"carried_in_r²SCAN+rVV10_by": "O as an interstitial", "activation_energy_eV": {"r²SCAN+rVV10": 1.13, "rev-vdW-DF2": 1.01, "RPBE+D4": 0.96}}, "along [2-1-10]": {"carried_in_r²SCAN+rVV10_by": "O as an interstitial", "activation_energy_eV": {"r²SCAN+rVV10": 2.38, "rev-vdW-DF2": 2.29, "RPBE+D4": 1.74}}, "along [01-10]": {"carried_in_r²SCAN+rVV10_by": "O as an interstitial", "activation_energy_eV": {"r²SCAN+rVV10": 2.38, "rev-vdW-DF2": 2.29, "RPBE+D4": 1.74}}, "segregation_energy_eV_negative_if_bound": {"r²SCAN+rVV10": -2.98, "rev-vdW-DF2": -2.89, "RPBE+D4": -3.21}, "easiest_top_over_the_lowest_state_in_the_perfect_crystal_eV": {"r²SCAN+rVV10": -0.6, "rev-vdW-DF2": -0.59, "RPBE+D4": -1.46}, "easiest_direction_less_the_perfect_crystal_eV": {"r²SCAN+rVV10": 1.25, "rev-vdW-DF2": 1.28, "RPBE+D4": 0.79}, "agreement": "The methods agree on the sign. In r²SCAN+rVV10, rev-vdW-DF2 and RPBE+D4 the activation energy is higher along the interface. They span 0.49 eV, or 38% of the largest.", "with_the_segregation_energy_counted": {"about": "That difference plus the segregation energy is the change in the activation energy of the flux of O, while it's dilute and in equilibrium with the perfect crystal. A strongly bound one soon fills its sites, and then gains less.", "easiest_direction_less_the_perfect_crystal_eV": {"r²SCAN+rVV10": -1.72, "rev-vdW-DF2": -1.61, "RPBE+D4": -2.42}, "agreement": "The methods agree on the sign. In r²SCAN+rVV10, rev-vdW-DF2 and RPBE+D4 that flux has a lower activation energy along the interface. They span 0.81 eV, or 33% of the largest."}, "log10_rates": {"about": "The common logarithm of (kT/h) exp(−E/kT), per second, with that activation energy as E. The prefactor is assumed, and entropies and correlation are left out, so it may be off by a few powers of ten.", "at_100_C": {"easiest direction": {"r²SCAN+rVV10": -19.3, "rev-vdW-DF2": -18.0, "RPBE+D4": -10.6, "spread": 8.7}, "perfect crystal": {"r²SCAN+rVV10": -2.4, "rev-vdW-DF2": -0.8, "RPBE+D4": -0.1, "spread": 2.3}}, "at_400_C": {"easiest direction": {"r²SCAN+rVV10": -4.7, "rev-vdW-DF2": -4.0, "RPBE+D4": 0.1, "spread": 4.8}, "perfect crystal": {"r²SCAN+rVV10": 4.7, "rev-vdW-DF2": 5.6, "RPBE+D4": 6.0, "spread": 1.3}}}}, "structures": {"of": "O as an interstitial, at the interface, relaxed in r²SCAN+rVV10", "cell_A": [[9.4387, 2.3355, 0.0], [-6.7419, 7.0064, 0.0], [-5.3935, 1.557, 21.6788]], "interface_at_z_A": 10.84, "symbols": "Ru Ru Ru Ru Ru Ru Ru Ru Ru Ru Ru Ru Ru C C C C C C C C C C C C C C C C C C C C C C C C C C C C C C C C Ru Ru Ru Ru Ru Ru Ru Ru Ru Ru Ru Ru Ru Ru Ru Ru Ru Ru Ru Ru Ru Ru Ru Ru Ru Ru Ru Ru Ru Ru Ru Ru Ru Ru Ru Ru Ru Ru Ru Ru Ru Ru Ru Ru Ru Ru Ru Ru Ru Ru Ru Ru Ru Ru Ru Ru Ru Ru Ru Ru Ru Ru Ru Ru Ru Ru Ru Ru Ru Ru Ru Ru Ru Ru Ru Ru Ru Ru C C C C C C C C C C C C C C C C C C C C C C C C C C C C C C C C O", "lowest_form_A": [[3.69, 4.09, 18.67], [-7.1, 4.09, 18.67], [-8.45, 6.44, 18.67], [-3.05, 1.76, 18.67], [-4.41, 4.09, 18.67], [-5.76, 6.43, 18.68], [-7.1, 8.77, 18.68], [-1.71, 4.09, 18.67], [-3.06, 6.42, 18.67], [-4.4, 8.76, 18.68], [1.0, 4.09, 18.67], [-0.36, 6.43, 18.65], [-1.71, 8.77, 18.67], [-4.4, 7.6, 15.32], [-3.39, 8.57, 15.37], [-2.72, 5.85, 15.49], [-1.71, 6.82, 15.56], [-2.05, 8.18, 15.49], [-1.03, 9.15, 15.47], [-1.03, 4.09, 15.49], [-0.02, 5.06, 15.56], [-0.36, 6.43, 15.62], [0.66, 7.4, 15.56], [0.32, 8.76, 15.49], [-8.11, 7.4, 15.37], [0.65, 2.34, 15.32], [1.66, 3.31, 15.37], [1.33, 4.67, 15.49], [2.34, 5.65, 15.47], [2.0, 7.01, 15.49], [-6.42, 5.65, 15.37], [-6.76, 7.01, 15.32], [-5.75, 7.98, 15.28], [3.01, 2.92, 15.36], [4.02, 3.9, 15.39], [3.69, 5.26, 15.4], [-4.74, 3.9, 15.39], [-5.08, 5.26, 15.36], [-4.07, 6.24, 15.37], [5.37, 3.51, 15.4], [-3.05, 2.14, 15.39], [-3.39, 3.51, 15.4], [-2.38, 4.48, 15.47], [-1.71, 1.75, 15.36], [-0.7, 2.73, 15.37], [2.34, 4.88, 20.7], [0.99, 7.21, 20.7], [-9.8, 7.21, 20.7], [-4.41, 2.54, 20.71], [-5.76, 4.87, 20.71], [-7.1, 7.21, 20.71], [-1.71, 2.54, 20.71], [-3.06, 4.88, 20.71], [-4.4, 7.21, 20.7], [-5.75, 9.55, 20.71], [-0.36, 4.88, 20.7], [-1.71, 7.21, 20.7], [-3.06, 9.54, 20.71], [-0.36, 0.21, 1.16], [-1.71, 2.55, 1.15], [-3.06, 4.88, 1.15], [-4.41, 7.22, 1.15], [0.98, 2.55, 1.15], [-0.36, 4.88, 1.16], [-1.71, 7.22, 1.15], [3.68, 2.55, 1.15], [2.33, 4.88, 1.16], [0.98, 7.22, 1.16], [6.38, 2.55, 1.15], [5.03, 4.88, 1.15], [3.68, 7.22, 1.15], [7.72, 3.33, 3.28], [-3.06, 3.33, 3.28], [-4.41, 5.66, 3.28], [0.98, 0.99, 3.28], [-0.37, 3.33, 3.28], [-1.71, 5.66, 3.28], [-3.06, 8.0, 3.28], [2.33, 3.33, 3.28], [0.98, 5.66, 3.28], [-0.37, 8.0, 3.28], [5.03, 3.33, 3.28], [3.68, 5.66, 3.28], [2.33, 8.0, 3.28], [-7.11, 7.23, 5.41], [-1.72, 2.55, 5.42], [-3.06, 4.89, 5.41], [-4.41, 7.23, 5.4], [0.98, 2.56, 5.39], [-0.38, 4.88, 5.41], [-1.72, 7.23, 5.38], [3.68, 2.56, 5.41], [2.34, 4.89, 5.41], [0.98, 7.24, 5.41], [6.37, 2.56, 5.42], [5.03, 4.89, 5.42], [3.68, 7.23, 5.38], [-1.72, 0.99, 7.54], [-3.06, 3.34, 7.54], [-4.41, 5.68, 7.52], [-5.76, 8.0, 7.51], [-0.37, 3.32, 7.54], [-1.73, 5.68, 7.53], [-3.07, 8.02, 7.52], [2.33, 3.33, 7.54], [0.98, 5.68, 7.52], [-0.39, 8.02, 7.53], [5.01, 3.34, 7.55], [3.68, 5.68, 7.54], [2.34, 8.02, 7.52], [-7.1, 7.2, 9.63], [-1.72, 2.58, 9.63], [-3.06, 4.9, 9.6], [-4.4, 7.24, 9.55], [0.96, 2.52, 9.59], [-0.48, 4.84, 9.55], [-1.75, 7.26, 9.57], [3.66, 2.58, 9.66], [2.42, 4.85, 9.56], [0.97, 7.37, 9.54], [-0.36, 9.56, 9.6], [5.0, 4.9, 9.59], [-5.71, 4.91, 9.58], [-4.39, 7.36, 11.77], [-3.04, 6.97, 12.04], [-2.7, 5.61, 12.16], [-1.37, 5.23, 12.45], [-2.03, 7.92, 12.09], [-0.7, 7.55, 12.42], [-1.02, 3.88, 12.28], [0.33, 3.49, 12.33], [-0.37, 6.2, 12.66], [0.99, 5.81, 12.74], [0.31, 8.52, 12.27], [-7.79, 5.8, 12.31], [0.66, 2.16, 11.91], [-4.74, 8.75, 11.85], [1.33, 4.44, 12.58], [2.67, 4.07, 12.29], [2.01, 6.79, 12.57], [-6.11, 4.07, 12.3], [-6.8, 6.77, 11.93], [-5.43, 6.38, 11.85], [3.01, 2.72, 11.96], [-2.38, 9.3, 11.9], [3.67, 5.04, 12.2], [-4.43, 2.32, 11.85], [-5.12, 5.02, 11.92], [-3.72, 4.65, 11.91], [5.37, 3.27, 11.84], [-9.46, 7.53, 11.88], [-3.39, 3.29, 11.86], [-2.02, 2.91, 11.91], [-1.71, 1.54, 11.83], [-7.1, 8.15, 11.84], [0.95, 5.7, 10.48]], "top_of_the_easiest_route_A": [[3.69, 4.09, 18.67], [-7.1, 4.09, 18.67], [-8.45, 6.44, 18.67], [-3.05, 1.76, 18.67], [-4.41, 4.09, 18.67], [-5.76, 6.43, 18.68], [-7.1, 8.77, 18.68], [-1.71, 4.09, 18.67], [-3.06, 6.42, 18.67], [-4.4, 8.76, 18.68], [1.0, 4.09, 18.67], [-0.36, 6.43, 18.65], [-1.71, 8.77, 18.67], [-4.4, 7.6, 15.32], [-3.39, 8.57, 15.37], [-2.72, 5.85, 15.49], [-1.71, 6.82, 15.56], [-2.05, 8.18, 15.49], [-1.03, 9.15, 15.47], [-1.03, 4.09, 15.49], [-0.02, 5.06, 15.56], [-0.36, 6.43, 15.62], [0.66, 7.4, 15.56], [0.32, 8.76, 15.49], [-8.11, 7.4, 15.37], [0.65, 2.34, 15.32], [1.66, 3.31, 15.37], [1.33, 4.67, 15.49], [2.34, 5.65, 15.47], [2.0, 7.01, 15.49], [-6.42, 5.65, 15.37], [-6.76, 7.01, 15.32], [-5.75, 7.98, 15.28], [3.01, 2.92, 15.36], [4.02, 3.9, 15.39], [3.69, 5.26, 15.4], [-4.74, 3.9, 15.39], [-5.08, 5.26, 15.36], [-4.07, 6.24, 15.37], [5.37, 3.51, 15.4], [-3.05, 2.14, 15.39], [-3.39, 3.51, 15.4], [-2.38, 4.48, 15.47], [-1.71, 1.75, 15.36], [-0.7, 2.73, 15.37], [2.34, 4.87, 20.7], [0.99, 7.2, 20.69], [-9.79, 7.21, 20.7], [-4.4, 2.53, 20.7], [-5.75, 4.87, 20.7], [-7.1, 7.2, 20.7], [-1.7, 2.54, 20.7], [-3.05, 4.87, 20.7], [-4.4, 7.2, 20.7], [-5.75, 9.54, 20.7], [-0.36, 4.87, 20.7], [-1.7, 7.2, 20.7], [-3.05, 9.54, 20.7], [-0.35, 0.2, 1.14], [-1.7, 2.53, 1.14], [-3.05, 4.86, 1.14], [-4.39, 7.2, 1.14], [1.0, 2.53, 1.14], [-0.35, 4.87, 1.14], [-1.7, 7.2, 1.14], [3.7, 2.53, 1.14], [2.35, 4.87, 1.14], [1.0, 7.2, 1.14], [6.39, 2.53, 1.14], [5.04, 4.87, 1.14], [3.7, 7.2, 1.14], [7.74, 3.31, 3.26], [-3.04, 3.3, 3.26], [-4.39, 5.64, 3.26], [1.0, 0.97, 3.26], [-0.34, 3.31, 3.26], [-1.7, 5.64, 3.26], [-3.04, 7.98, 3.26], [2.35, 3.31, 3.26], [1.0, 5.64, 3.26], [-0.35, 7.98, 3.26], [5.05, 3.31, 3.26], [3.7, 5.64, 3.26], [2.35, 7.98, 3.26], [-7.07, 7.19, 5.38], [-1.69, 2.52, 5.38], [-3.04, 4.86, 5.4], [-4.39, 7.19, 5.4], [1.01, 2.52, 5.38], [-0.35, 4.88, 5.36], [-1.7, 7.2, 5.39], [3.69, 2.52, 5.38], [2.35, 4.85, 5.38], [1.01, 7.2, 5.38], [6.4, 2.52, 5.37], [5.04, 4.86, 5.38], [3.71, 7.21, 5.38], [-1.67, 0.94, 7.46], [-3.04, 3.3, 7.5], [-4.38, 5.62, 7.54], [-5.73, 7.97, 7.52], [-0.3, 3.32, 7.46], [-1.69, 5.64, 7.52], [-3.04, 7.97, 7.52], [2.35, 3.29, 7.51], [1.01, 5.64, 7.5], [-0.33, 7.96, 7.52], [5.04, 3.28, 7.47], [3.66, 5.66, 7.48], [2.37, 7.96, 7.52], [-7.07, 7.15, 9.59], [-1.51, 2.45, 9.46], [-3.0, 4.87, 9.58], [-4.36, 7.19, 9.59], [0.98, 2.51, 9.62], [-0.36, 4.86, 9.52], [-1.68, 7.19, 9.54], [3.73, 2.53, 9.58], [2.35, 4.83, 9.56], [1.01, 7.16, 9.55], [-0.33, 9.55, 9.5], [4.89, 4.77, 9.46], [-5.72, 4.8, 9.64], [-4.39, 7.58, 11.83], [-3.05, 7.19, 12.13], [-2.72, 5.83, 12.31], [-1.37, 5.46, 12.5], [-2.05, 8.17, 12.29], [-0.71, 7.79, 12.46], [-1.03, 4.09, 12.49], [0.3, 3.72, 12.25], [-0.37, 6.43, 12.5], [0.98, 6.05, 12.37], [0.3, 8.77, 12.42], [-7.81, 6.04, 12.18], [0.63, 2.36, 11.98], [-4.75, 8.97, 11.82], [1.32, 4.69, 12.21], [2.67, 4.3, 12.06], [1.97, 7.02, 12.16], [-6.1, 4.29, 12.05], [-6.81, 7.02, 11.93], [-5.43, 6.61, 11.82], [3.03, 2.93, 11.97], [-2.38, 9.55, 12.22], [3.69, 5.26, 12.23], [-4.43, 2.54, 12.52], [-5.08, 5.24, 11.98], [-3.72, 4.85, 12.25], [5.35, 3.51, 12.52], [-9.47, 7.79, 12.54], [-3.4, 3.52, 12.57], [-2.04, 3.12, 12.62], [-1.7, 1.76, 12.53], [-7.14, 8.39, 12.16], [-3.03, 2.38, 10.52]]}, "notes_on_the_results": {"doubts": ["For O on a site, at the interface: in RPBE+D4, the program warns that its dispersion energy in the cell without the defect may not compare with other structures'.", "For O on a site, at the interface: in RPBE+D4, the program warns that its dispersion energy at its lowest form may not compare with other structures'.", "For O as an interstitial, at the interface: in RPBE+D4, the program warns that its dispersion energy in the cell without the defect may not compare with other structures'.", "For O as an interstitial, at the interface: in RPBE+D4, the program warns that its dispersion energy at its lowest form may not compare with other structures'.", "For O as an interstitial, at the interface: in RPBE+D4, the program warns that its dispersion energy at its highest point along [2-1-10] may not compare with other structures'.", "For O as an interstitial, at the interface: in RPBE+D4, the program warns that its dispersion energy at its highest point along [01-10] may not compare with other structures'."]}, "run_times": ["r²SCAN+rVV10 stresses of the perfect crystal, for its lattice, in the DFT code (2 atoms): 25 s on 16 vCPUs (AMD EPYC).", "search for forms and paths on the learned potential PET-MAD, 32 runs (96 to 156 atoms): 2 to 3,825 s each on 8 vCPUs (AMD EPYC, Intel Xeon).", "search for forms and paths on the learned potential PET-MAD, 2 runs (156 atoms): 62 to 6,413 s each on 16 vCPUs (AMD EPYC, Intel Xeon).", "r²SCAN+rVV10 relaxations of forms, paths and saddles in the DFT code, 67 runs (96 to 156 atoms): 144 to 6,182 s each on 8 vCPUs (AMD EPYC, AMD EPYC 9755, Intel Xeon).", "r²SCAN+rVV10 single point, with a search for lower electronic states, in the DFT code, 18 runs (96 to 156 atoms): 34 to 108 s each on one H100.", "rev-vdW-DF2 stresses of the perfect crystal, for its lattice, in the DFT code (2 atoms): 16 s on 16 vCPUs (AMD EPYC).", "rev-vdW-DF2 single point, with a search for lower electronic states, in the DFT code, 5 runs (155 to 156 atoms): 29 to 48 s each on one H100.", "RPBE+D4 stresses of the perfect crystal, for its lattice, in the DFT code (2 atoms): 14 s on 16 vCPUs (AMD EPYC).", "RPBE+D4 single point, with a search for lower electronic states, in the DFT code, 5 runs (155 to 156 atoms): 28 to 53 s each on one H100.", "r²SCAN+rVV10 relaxations of forms, paths and saddles in the DFT code, in which at least one calculation stopped for want of memory, 3 runs: 1,041 to 4,565 s each on 8 vCPUs (AMD EPYC, AMD EPYC 9755).", "r²SCAN+rVV10 relaxations of forms, paths and saddles in the DFT code, 3 runs (156 atoms): 808 to 2,458 s each on 16 vCPUs (AMD EPYC, Intel Xeon 6975P-C).", "rev-vdW-DF2 single point, with a search for lower electronic states, in the DFT code, 4 runs (96 to 97 atoms): 481 to 1,469 s each on 8 vCPUs (AMD EPYC, AMD EPYC 9755, Intel Xeon).", "RPBE+D4 single point, with a search for lower electronic states, in the DFT code, 4 runs (96 to 97 atoms): 479 to 1,555 s each on 8 vCPUs (AMD EPYC, AMD EPYC 9755, Intel Xeon)."]}